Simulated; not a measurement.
{"formula": "Ag2Ti4O9", "space_group": "C2/m", "property": "point defect", "of": {"defect": "O vacancy", "site": ["O", "4i", 0.4813, 0, 0.1366]}, "method": {"name": "HSE06 supercell at one k-point, with the atoms held where r²SCAN left them after a search in PBEsol, and corrected for its size", "program": "VASP 6.6.1, with our DFT code for the band gap and the permittivities, and pydefect 0.10.1 for the correction", "known_error": "Seven anion vacancies' levels were 0.5 eV from measured ones on average."}, "notes": ["Only the nearest neighbours are listed, so longer bonds may be left out.", "In such a compound of Ti, HSE06's gap may be too wide as well as too narrow, and the levels' depths err with it.", "The remaining notes are on the crystal's structure and ground state.", "r²SCAN puts Cu's and Ag's filled d levels too high, so such a compound's gap is typically 0.8 to 1.5 eV too narrow, and can close."], "caution": "Some of these results are doubtful; see the notes after them.", "structure": {"cell": {"a": 17.57, "b": 3.721, "c": 12.132, "beta": 110.14}, "sites": [["Ag", "4i", 0.0187, 0, 0.3801], ["Ag", "4i", 0.0597, 0, 0.1585], ["Ti", "4i", 0.2564, 0, 0.8363], ["Ti", "4i", 0.3017, 0, 0.6086], ["Ti", "4i", 0.3454, 0, 0.3821], ["Ti", "4i", 0.3853, 0, 0.1445], ["O", "4i", 0.1439, 0, 0.8436], ["O", "4i", 0.1873, 0, 0.6332], ["O", "4i", 0.229, 0, 0.4209], ["O", "4i", 0.2709, 0, 0.2057], ["O", "4i", 0.3188, 0, 0.9817], ["O", "4i", 0.3437, 0, 0.7665], ["O", "4i", 0.3881, 0, 0.5509], ["O", "4i", 0.4306, 0, 0.3354], ["O", "4i", 0.4813, 0, 0.1366]], "relaxed_in": "r²SCAN", "starting_structure": "a calculated one from the Materials Cloud three-dimensional crystals database, as copied in the data set Massive Atomic Diversity"}, "values": {"host_band_gap_eV": 3.17, "stable_charges": [2, 0, -1], "transition_levels": [{"charges": "+2/0", "above_valence_band_eV": 1.72, "below_conduction_band_eV": 1.46}, {"charges": "0/-1", "above_valence_band_eV": 2.53, "below_conduction_band_eV": 0.64}]}, "ground_state": {"method": "r²SCAN", "program": "our DFT code", "energy_above_hull_meV_per_atom": 20, "magnetic_order": "none"}, "notes_on_the_results": {"notes": ["Charges from +2 to −2 were calculated, in a supercell of 90 atoms whose images lie 10.4 Å apart. There, at one mean-value k-point, away from Γ, VASP relaxed eleven defect structures with PBEsol, and then, with r²SCAN, the best at each charge that the defect held. A relaxation stops, often at its first step in the second functional, once it is predicted to gain under 4 meV more in the first or 8 meV in the second, and that gain is counted. One that runs out of steps may have up to 50 meV left. The size correction (after Kumagai and Oba) uses a static permittivity of 14 to 24 by axis. Of three sites it is on the one that is lowest at a charge of +2, by 1.62 and 2.12 eV in PBEsol. Its other charges were started only there, and on another site its levels may differ. Of the nine sites that O has, only three were calculated.", "VASP then ran HSE06 on four of the defect's structures and on the perfect cell, with the atoms held. Those are the states that were stable in r²SCAN or might become so, and the hybrid hasn't tested any other charge. The valence-band top is the perfect cell's highest level, moved by r²SCAN's step from its k-point to the true top, and the gap of 3.2 eV is HSE06's by our DFT code.", "As the Fermi level rises through the gap, the defect's charge goes from +2 to 0, then −1. (+2/0) lies 1.72 eV above the valence-band top and 1.46 eV below the conduction-band bottom. It takes more than one electron at once (negative U), and there the charge +1 lies 0.27 eV higher. (0/−1) lies 2.53 eV above the valence-band top and 0.64 eV below the conduction-band bottom.", "Counting from the valence-band top, the study from r²SCAN's energies, in the same gap, has (+2/0) at 1.61 eV; (0/−1) at 2.59 eV.", "At a charge of +2, its nearest Ti (at first 1.72 Å away) moves about 0.45 Å outwards. At a charge of 0, one Ag atom nearby moves 1.0 Å towards the site, and then has 2 O at 2.36 to 2.81 Å, 1 Ag at 2.66 Å and 1 Ti at 2.84 Å, while one other Ag atom moves 1.0 Å towards the site. At a charge of −1, with one unpaired electron and 73% of the atoms' spin on one Ti, one Ag atom nearby moves 1.0 Å towards the site, and then has 2 O at 2.37 to 2.82 Å, 1 Ag at 2.65 Å and 1 Ti at 2.87 Å, while one other Ag atom moves 1.0 Å towards the site.", "At a charge of −1, HSE06 leaves a force of 1.2 eV/Å, net of any in the perfect cell, on an atom, so that state might gain up to some tenths of an eV by relaxing."]}, "run_times": {"this_property": ["Our DFT code, r²SCAN single point (30 atoms, 36 k-points): 19 s on 4 vCPUs (Intel Xeon).", "Our DFT code, HSE06 single point with band energies (30 atoms, 36 k-points, bands at 2 k-points): 6.9 min on 16 vCPUs (Intel Xeon).", "Our DFT code, r²SCAN single point with band energies (30 atoms, 60 k-points, bands at 4 k-points): 11 s on 16 vCPUs (Intel Xeon).", "Our DFT code, r²SCAN DFPT Γ-point phonons, permittivity and Born charges with their ground state (30 atoms, 60 k-points, 80-point k-mesh for the field's response in a reduced basis): 2.3 h on 16 vCPUs (AMD EPYC).", "pydefect, finite-size charge corrections, 16 runs: 2 to 4 s each on 4 vCPUs, summing to 41 s.", "Its runs, timed or not, include those on the perfect crystal, and the semilocal search for the defect's structures."]}}